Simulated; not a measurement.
{"formula": "NiRhCu6", "space_group": "Amm2", "property": "orbital make-up of the electronic states", "method": {"name": "r²SCAN, with Löwdin's projections of the states", "program": "our DFT code", "known_error": "In our tests on 61 crystals, our DFT code and VASP agreed within 0.05 eV on a centre and 1 point on a share nine times in ten, but another choice of orbitals often changes a share by 10 to 60% of itself, and typically moves a centre by 0.1 eV, or by 0.3 for an early metal's d and 0.7 for a metal's p."}, "notes": ["Our DFT code projects the states on free atoms' orbitals, made orthogonal by Löwdin's method, and our own script averages over energy, so counts and shares are approximate.", "A shell's centre is the mean energy of the middle 80% of its filled states, over all its element's atoms, and its marks are the means around their 10% and 90% points. Its count includes its share of the bonds, so a formally empty shell has one too.", "Energies are from the Fermi level, and states are counted down to −12 eV. A shell may have gaps between its marks, so its centre is a mean and needn't be a level. Weight in a distant band can pull a mark far out, and the centre too.", "Densities of states are of both spins, and are converged to about 5%, except beside narrow peaks and in dips. Those at the Fermi level are averaged over about 0.1 eV, so beside a steep edge they take in its tail.", "The rest of the states lies in shells that aren't named, such as most elements' outer s, or in no orbital, as between the atoms. Most metals' empty p shells aren't projected on, so their neighbours' counts and shares take in part of that weight."], "structure": {"cell": {"a": 4.172, "b": 5.132, "c": 8.737}, "sites": [["Ni", "2a", 0, 0, 0], ["Rh", "2b", 0.5, 0, 0.1622], ["Cu", "2a", 0, 0, 0.4961], ["Cu", "2b", 0.5, 0, 0.665], ["Cu", "4d", 0, 0.2461, 0.7493], ["Cu", "4e", 0.5, 0.2486, 0.9139]], "relaxed_in": "r²SCAN", "starting_structure": "a calculated one from the Alexandria database"}, "values": {"filled_shells": {"Ni 3d": {"electrons_per_atom": 8.9, "centre_eV": -1.49, "lower_mark_eV": -3.7, "upper_mark_eV": -0.4}, "Rh 4d": {"electrons_per_atom": 8.6, "centre_eV": -2.54, "lower_mark_eV": -5.0, "upper_mark_eV": -0.4}, "Cu 3d": {"electrons_per_atom": 9.8, "centre_eV": -2.85, "lower_mark_eV": -4.4, "upper_mark_eV": -1.4}}, "states_at_the_fermi_level_per_eV_per_atom": 0.48, "mean_states_per_eV_per_atom_in_ranges_from_the_fermi_level": {"−1.5 to 0 eV": 1.34, "−0.3 to 0 eV": 0.6, "0 to 0.3 eV": 0.47, "0 to 1.5 eV": 0.35}, "shares_at_the_fermi_level_percent": {"Rh 4d": 30, "Ni 3d": 23, "Cu 3d": 21, "the rest": 26}, "states_at_the_fermi_level_per_eV_per_atom_of_its_element": {"Ni 3d": 0.89, "Rh 4d": 1.15, "Cu 3d": 0.14}}, "ground_state": {"method": "r²SCAN", "program": "our DFT code", "energy_above_hull_meV_per_atom": 35, "magnetic_order": "none"}, "notes_on_the_results": {"notes": ["Within 1.5 eV of the Fermi level the density of states, per eV and atom and averaged over about 0.1 eV, is highest (2.04) at −1.35 eV. Within 1.5 eV of the Fermi level it is lowest (0.26) at +0.85 eV."]}, "run_times": {"this_property": ["Our DFT code, r²SCAN single point with density of states (8 atoms, 576 k-points, 3,600-point k-mesh for the density of states): 52 s on 16 vCPUs (AMD EPYC)."]}}